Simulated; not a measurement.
{"series": "the step X• + H₂ → X–H + H (X is the site's own atom), at the dangling bonds in a stack of HfO₂/SiO₂ on Si(110)", "what_changes": "the site", "about": "These values are gathered from the members' own records, and the series may have further members that aren't given here. A pair of members is compared in the methods that have both. The methods disagree on it if two put it in opposite orders, each by more than any stated margin, and it's otherwise too close to tell if one is within that margin. Signs are counted likewise. A percentage is null where the mean size is within the margin. Agreement between methods doesn't show that they're right.", "quantities": [{"quantity": "the barrier from the start, in eV", "methods_and_checks": ["Plane-wave PAW DFT, with waves that fade out about a cutoff of 510 eV and end at 561, the one k-point (¼, ¼, ¼) and 0.01 eV of Gaussian smearing. A learned potential proposed each route, and r²SCAN and HSE06 each relaxed its ends and its elastic band, unless a member's note says otherwise. The other hybrids are single points on HSE06's path, and the other functionals on r²SCAN's. Each member has its own lowest route, so the partner atoms can differ, as well as what the series changes. A route has a start and an end. Each is this route's own local minimum, with the reactants or the products side by side, and their lowest form can lie well under it. A site alone was relaxed once from the clean stack's structure, with no search for lower forms. Against 10 measured activation energies of H₂'s reaction with dangling bonds and of the H's loss, with zero-point terms, HSE06 was 0.35 eV off on average (16% of their size). That missed our marks, but beat predicting no change between like cases. The others' mean misses were: HISS 0.36 eV (17%), r²SCAN 0.39 eV (18%). At the Si and Ge of a channel, its barriers counted from H₂ in the gas were on average 0.33 eV too low (21%), and its energies to free an H atom 0.48 eV too high (18%). Some of the measured barriers count from H₂ dissolved in the oxide, which could move that first error by 0.1 eV (6%) either way. Those are all in Si, SiGe, SiC or SiO₂, and no other material's, passivant's or step's energy was checked."], "members": [{"member": "a dangling bond on Si, backed by three Si (a centre of the Pb family), at H104, 0.7 Å into the Si from interface 1, the upper (110) face of Si under SiO₂", "note": "In HSE06 the program warned that an end may lie above its minimum, which would make the barrier from it too low. In r²SCAN the end reacted as it relaxed, so it was relaxed again with H291–H292 held apart, at about a learned potential's distance. It is no minimum, and energies that count from it depend on that distance. In r²SCAN the program warned that the band's barrier is doubtful. In r²SCAN no point of the path is higher than its end, which stands for the top.", "HSE06": 1.01, "HISS": 0.98, "LC-ωPBE": 0.91, "r²SCAN": 1.04, "r²SCAN+rVV10": 1.03, "RPBE": 1.12}, {"member": "a dangling bond on Si, backed by three Si (a centre of the Pb family), at H106, 0.9 Å into the Si from interface 1, the upper (110) face of Si under SiO₂", "note": "In HSE06 and r²SCAN the H that is given off ends bonded to Si87, and not as a free atom.", "HSE06": 1.36, "HISS": 1.35, "LC-ωPBE": 1.3, "r²SCAN": 1.34, "r²SCAN+rVV10": 1.33, "RPBE": 1.45}, {"member": "a dangling bond on Si, backed by three Si (a centre of the Pb family), at H109, 0.8 Å into the Si from interface 4, the lower (110) face of Si under SiO₂", "note": "In HSE06 and r²SCAN the H that is given off ends bonded to Si8, and not as a free atom.", "HSE06": 0.61, "HISS": 0.8, "LC-ωPBE": 0.93, "r²SCAN": 0.55, "r²SCAN+rVV10": 0.55, "RPBE": 0.49}, {"member": "a dangling bond on Si, backed by three Si (a centre of the Pb family), at H120, 0.6 Å into the Si from interface 4, the lower (110) face of Si under SiO₂", "note": "In HSE06 and r²SCAN the H that is given off ends bonded to Si5, and not as a free atom.", "HSE06": 0.96, "HISS": 1.14, "LC-ωPBE": 1.28, "r²SCAN": 0.88, "r²SCAN+rVV10": 0.88, "RPBE": 0.83}], "agreement": {"margin": 0.05, "all methods": {"on_each_member's_sign": {"agree": 4, "disagree": 0}, "on_each_pair's_order": {"agree": 3, "disagree": 1, "too_close_to_tell": 2}}, "HISS against HSE06": {"on_each_member's_sign": {"agree": 4, "disagree": 0}, "on_each_pair's_order": {"agree": 5, "disagree": 0, "too_close_to_tell": 1}, "mean_difference": 0.0825, "mean_absolute_difference_as_percent_of_the_mean_size": 10.4, "mean_absolute_difference_in_changes_between_members_as_percent_of_their_mean_size": 37.0}, "LC-ωPBE against HSE06": {"on_each_member's_sign": {"agree": 4, "disagree": 0}, "on_each_pair's_order": {"agree": 3, "disagree": 0, "too_close_to_tell": 3}, "mean_difference": 0.12, "mean_absolute_difference_as_percent_of_the_mean_size": 20.3, "mean_absolute_difference_in_changes_between_members_as_percent_of_their_mean_size": 71.3}, "r²SCAN against HSE06": {"on_each_member's_sign": {"agree": 4, "disagree": 0}, "on_each_pair's_order": {"agree": 5, "disagree": 0, "too_close_to_tell": 1}, "mean_difference": -0.0325, "mean_absolute_difference_as_percent_of_the_mean_size": 4.8, "mean_absolute_difference_in_changes_between_members_as_percent_of_their_mean_size": 16.1}, "r²SCAN+rVV10 against HSE06": {"on_each_member's_sign": {"agree": 4, "disagree": 0}, "on_each_pair's_order": {"agree": 5, "disagree": 0, "too_close_to_tell": 1}, "mean_difference": -0.0375, "mean_absolute_difference_as_percent_of_the_mean_size": 4.8, "mean_absolute_difference_in_changes_between_members_as_percent_of_their_mean_size": 14.3}, "RPBE against HSE06": {"on_each_member's_sign": {"agree": 4, "disagree": 0}, "on_each_pair's_order": {"agree": 5, "disagree": 0, "too_close_to_tell": 1}, "mean_difference": -0.0125, "mean_absolute_difference_as_percent_of_the_mean_size": 11.4, "mean_absolute_difference_in_changes_between_members_as_percent_of_their_mean_size": 40.4}}}, {"quantity": "the reverse barrier, in eV", "methods_and_checks": ["Plane-wave PAW DFT, with waves that fade out about a cutoff of 510 eV and end at 561, the one k-point (¼, ¼, ¼) and 0.01 eV of Gaussian smearing. A learned potential proposed each route, and r²SCAN and HSE06 each relaxed its ends and its elastic band, unless a member's note says otherwise. The other hybrids are single points on HSE06's path, and the other functionals on r²SCAN's. Each member has its own lowest route, so the partner atoms can differ, as well as what the series changes. A route has a start and an end. Each is this route's own local minimum, with the reactants or the products side by side, and their lowest form can lie well under it. A site alone was relaxed once from the clean stack's structure, with no search for lower forms. Against 10 measured activation energies of H₂'s reaction with dangling bonds and of the H's loss, with zero-point terms, HSE06 was 0.35 eV off on average (16% of their size). That missed our marks, but beat predicting no change between like cases. The others' mean misses were: HISS 0.36 eV (17%), r²SCAN 0.39 eV (18%). At the Si and Ge of a channel, its barriers counted from H₂ in the gas were on average 0.33 eV too low (21%), and its energies to free an H atom 0.48 eV too high (18%). Some of the measured barriers count from H₂ dissolved in the oxide, which could move that first error by 0.1 eV (6%) either way. Those are all in Si, SiGe, SiC or SiO₂, and no other material's, passivant's or step's energy was checked."], "members": [{"member": "a dangling bond on Si, backed by three Si (a centre of the Pb family), at H104, 0.7 Å into the Si from interface 1, the upper (110) face of Si under SiO₂", "note": "In HSE06 the program warned that an end may lie above its minimum, which would make the barrier from it too low. In r²SCAN the end reacted as it relaxed, so it was relaxed again with H291–H292 held apart, at about a learned potential's distance. It is no minimum, and energies that count from it depend on that distance. In r²SCAN the program warned that the band's barrier is doubtful. In r²SCAN no point of the path is higher than its end, which stands for the top.", "HSE06": 0.06, "HISS": 0.08, "LC-ωPBE": 0.11, "r²SCAN": 0.0, "r²SCAN+rVV10": 0.0, "RPBE": 0.0}, {"member": "a dangling bond on Si, backed by three Si (a centre of the Pb family), at H106, 0.9 Å into the Si from interface 1, the upper (110) face of Si under SiO₂", "note": "In HSE06 and r²SCAN the H that is given off ends bonded to Si87, and not as a free atom.", "HSE06": 0.98, "HISS": 0.92, "LC-ωPBE": 0.86, "r²SCAN": 0.94, "r²SCAN+rVV10": 0.91, "RPBE": 1.1}, {"member": "a dangling bond on Si, backed by three Si (a centre of the Pb family), at H109, 0.8 Å into the Si from interface 4, the lower (110) face of Si under SiO₂", "note": "In HSE06 and r²SCAN the H that is given off ends bonded to Si8, and not as a free atom.", "HSE06": 0.65, "HISS": 0.85, "LC-ωPBE": 1.03, "r²SCAN": 0.57, "r²SCAN+rVV10": 0.56, "RPBE": 0.49}, {"member": "a dangling bond on Si, backed by three Si (a centre of the Pb family), at H120, 0.6 Å into the Si from interface 4, the lower (110) face of Si under SiO₂", "note": "In HSE06 and r²SCAN the H that is given off ends bonded to Si5, and not as a free atom.", "HSE06": 0.94, "HISS": 1.2, "LC-ωPBE": 1.4, "r²SCAN": 0.83, "r²SCAN+rVV10": 0.83, "RPBE": 0.53}], "agreement": {"margin": 0.05, "all methods": {"on_each_member's_sign": {"agree": 3, "disagree": 0, "too_close_to_tell": 1}, "on_each_pair's_order": {"agree": 3, "disagree": 2, "too_close_to_tell": 1}}, "HISS against HSE06": {"on_each_member's_sign": {"agree": 4, "disagree": 0}, "on_each_pair's_order": {"agree": 5, "disagree": 0, "too_close_to_tell": 1}, "mean_difference": 0.105, "mean_absolute_difference_as_percent_of_the_mean_size": 20.5, "mean_absolute_difference_in_changes_between_members_as_percent_of_their_mean_size": 37.4}, "LC-ωPBE against HSE06": {"on_each_member's_sign": {"agree": 4, "disagree": 0}, "on_each_pair's_order": {"agree": 4, "disagree": 1, "too_close_to_tell": 1}, "mean_difference": 0.193, "mean_absolute_difference_as_percent_of_the_mean_size": 38.4, "mean_absolute_difference_in_changes_between_members_as_percent_of_their_mean_size": 67.9}, "r²SCAN against HSE06": {"on_each_member's_sign": {"agree": 3, "disagree": 0, "too_close_to_tell": 1}, "on_each_pair's_order": {"agree": 5, "disagree": 0, "too_close_to_tell": 1}, "mean_difference": -0.0725, "mean_absolute_difference_as_percent_of_the_mean_size": 11.0, "mean_absolute_difference_in_changes_between_members_as_percent_of_their_mean_size": 7.5}, "r²SCAN+rVV10 against HSE06": {"on_each_member's_sign": {"agree": 3, "disagree": 0, "too_close_to_tell": 1}, "on_each_pair's_order": {"agree": 5, "disagree": 0, "too_close_to_tell": 1}, "mean_difference": -0.0825, "mean_absolute_difference_as_percent_of_the_mean_size": 12.5, "mean_absolute_difference_in_changes_between_members_as_percent_of_their_mean_size": 5.6}, "RPBE against HSE06": {"on_each_member's_sign": {"agree": 3, "disagree": 0, "too_close_to_tell": 1}, "on_each_pair's_order": {"agree": 4, "disagree": 0, "too_close_to_tell": 2}, "mean_difference": -0.127, "mean_absolute_difference_as_percent_of_the_mean_size": 28.5, "mean_absolute_difference_in_changes_between_members_as_percent_of_their_mean_size": 55.4}}}, {"quantity": "the reaction energy, in eV", "methods_and_checks": ["Plane-wave PAW DFT, with waves that fade out about a cutoff of 510 eV and end at 561, the one k-point (¼, ¼, ¼) and 0.01 eV of Gaussian smearing. A learned potential proposed each route, and r²SCAN and HSE06 each relaxed its ends and its elastic band, unless a member's note says otherwise. The other hybrids are single points on HSE06's path, and the other functionals on r²SCAN's. Each member has its own lowest route, so the partner atoms can differ, as well as what the series changes. A route has a start and an end. Each is this route's own local minimum, with the reactants or the products side by side, and their lowest form can lie well under it. A site alone was relaxed once from the clean stack's structure, with no search for lower forms. Against 10 measured activation energies of H₂'s reaction with dangling bonds and of the H's loss, with zero-point terms, HSE06 was 0.35 eV off on average (16% of their size). That missed our marks, but beat predicting no change between like cases. The others' mean misses were: HISS 0.36 eV (17%), r²SCAN 0.39 eV (18%). At the Si and Ge of a channel, its barriers counted from H₂ in the gas were on average 0.33 eV too low (21%), and its energies to free an H atom 0.48 eV too high (18%). Some of the measured barriers count from H₂ dissolved in the oxide, which could move that first error by 0.1 eV (6%) either way. Those are all in Si, SiGe, SiC or SiO₂, and no other material's, passivant's or step's energy was checked."], "members": [{"member": "a dangling bond on Si, backed by three Si (a centre of the Pb family), at H104, 0.7 Å into the Si from interface 1, the upper (110) face of Si under SiO₂", "note": "In HSE06 the program warned that an end may lie above its minimum, which would make the barrier from it too low. In r²SCAN the end reacted as it relaxed, so it was relaxed again with H291–H292 held apart, at about a learned potential's distance. It is no minimum, and energies that count from it depend on that distance. In r²SCAN the program warned that the band's barrier is doubtful. In r²SCAN no point of the path is higher than its end, which stands for the top.", "HSE06": 0.94, "HISS": 0.9, "LC-ωPBE": 0.79, "r²SCAN": 1.04, "r²SCAN+rVV10": 1.03, "RPBE": 1.12}, {"member": "a dangling bond on Si, backed by three Si (a centre of the Pb family), at H106, 0.9 Å into the Si from interface 1, the upper (110) face of Si under SiO₂", "note": "In HSE06 and r²SCAN the H that is given off ends bonded to Si87, and not as a free atom.", "HSE06": 0.38, "HISS": 0.43, "LC-ωPBE": 0.44, "r²SCAN": 0.4, "r²SCAN+rVV10": 0.42, "RPBE": 0.35}, {"member": "a dangling bond on Si, backed by three Si (a centre of the Pb family), at H109, 0.8 Å into the Si from interface 4, the lower (110) face of Si under SiO₂", "note": "In HSE06 and r²SCAN the H that is given off ends bonded to Si8, and not as a free atom.", "HSE06": -0.04, "HISS": -0.05, "LC-ωPBE": -0.1, "r²SCAN": -0.03, "r²SCAN+rVV10": -0.02, "RPBE": 0.0}, {"member": "a dangling bond on Si, backed by three Si (a centre of the Pb family), at H120, 0.6 Å into the Si from interface 4, the lower (110) face of Si under SiO₂", "note": "In HSE06 and r²SCAN the H that is given off ends bonded to Si5, and not as a free atom.", "HSE06": 0.02, "HISS": -0.06, "LC-ωPBE": -0.12, "r²SCAN": 0.05, "r²SCAN+rVV10": 0.05, "RPBE": 0.3}], "agreement": {"margin": 0.05, "all methods": {"on_each_member's_sign": {"agree": 2, "disagree": 1, "too_close_to_tell": 1}, "on_each_pair's_order": {"agree": 4, "disagree": 0, "too_close_to_tell": 2}}, "HISS against HSE06": {"on_each_member's_sign": {"agree": 2, "disagree": 0, "too_close_to_tell": 2}, "on_each_pair's_order": {"agree": 5, "disagree": 0, "too_close_to_tell": 1}, "mean_difference": -0.02, "mean_absolute_difference_as_percent_of_the_mean_size": 13.0, "mean_absolute_difference_in_changes_between_members_as_percent_of_their_mean_size": 12.7}, "LC-ωPBE against HSE06": {"on_each_member's_sign": {"agree": 2, "disagree": 0, "too_close_to_tell": 2}, "on_each_pair's_order": {"agree": 5, "disagree": 0, "too_close_to_tell": 1}, "mean_difference": -0.0725, "mean_absolute_difference_as_percent_of_the_mean_size": 29.7, "mean_absolute_difference_in_changes_between_members_as_percent_of_their_mean_size": 21.5}, "r²SCAN against HSE06": {"on_each_member's_sign": {"agree": 2, "disagree": 0, "too_close_to_tell": 2}, "on_each_pair's_order": {"agree": 6, "disagree": 0}, "mean_difference": 0.04, "mean_absolute_difference_as_percent_of_the_mean_size": 11.6, "mean_absolute_difference_in_changes_between_members_as_percent_of_their_mean_size": 8.5}, "r²SCAN+rVV10 against HSE06": {"on_each_member's_sign": {"agree": 2, "disagree": 0, "too_close_to_tell": 2}, "on_each_pair's_order": {"agree": 6, "disagree": 0}, "mean_difference": 0.045, "mean_absolute_difference_as_percent_of_the_mean_size": 13.0, "mean_absolute_difference_in_changes_between_members_as_percent_of_their_mean_size": 6.7}, "RPBE against HSE06": {"on_each_member's_sign": {"agree": 2, "disagree": 0, "too_close_to_tell": 2}, "on_each_pair's_order": {"agree": 5, "disagree": 0, "too_close_to_tell": 1}, "mean_difference": 0.118, "mean_absolute_difference_as_percent_of_the_mean_size": 38.4, "mean_absolute_difference_in_changes_between_members_as_percent_of_their_mean_size": 32.4}}}, {"quantity": "the top's height over the separated reactants, with the site neutral, any molecule in the gas and any carrier at the band edge of Si, in eV", "methods_and_checks": ["Plane-wave PAW DFT, with waves that fade out about a cutoff of 510 eV and end at 561, the one k-point (¼, ¼, ¼) and 0.01 eV of Gaussian smearing. A learned potential proposed each route, and r²SCAN and HSE06 each relaxed its ends and its elastic band, unless a member's note says otherwise. The other hybrids are single points on HSE06's path, and the other functionals on r²SCAN's. Each member has its own lowest route, so the partner atoms can differ, as well as what the series changes. A route has a start and an end. Each is this route's own local minimum, with the reactants or the products side by side, and their lowest form can lie well under it. A site alone was relaxed once from the clean stack's structure, with no search for lower forms. Against 10 measured activation energies of H₂'s reaction with dangling bonds and of the H's loss, with zero-point terms, HSE06 was 0.35 eV off on average (16% of their size). That missed our marks, but beat predicting no change between like cases. The others' mean misses were: HISS 0.36 eV (17%), r²SCAN 0.39 eV (18%). At the Si and Ge of a channel, its barriers counted from H₂ in the gas were on average 0.33 eV too low (21%), and its energies to free an H atom 0.48 eV too high (18%). Some of the measured barriers count from H₂ dissolved in the oxide, which could move that first error by 0.1 eV (6%) either way. Those are all in Si, SiGe, SiC or SiO₂, and no other material's, passivant's or step's energy was checked."], "members": [{"member": "a dangling bond on Si, backed by three Si (a centre of the Pb family), at H104, 0.7 Å into the Si from interface 1, the upper (110) face of Si under SiO₂", "note": "In HSE06 the program warned that an end may lie above its minimum, which would make the barrier from it too low. In r²SCAN the end reacted as it relaxed, so it was relaxed again with H291–H292 held apart, at about a learned potential's distance. It is no minimum, and energies that count from it depend on that distance. In r²SCAN the program warned that the band's barrier is doubtful. In r²SCAN no point of the path is higher than its end, which stands for the top.", "HSE06": 1.24, "HISS": 1.17, "LC-ωPBE": 1.15, "r²SCAN": 1.2, "r²SCAN+rVV10": 1.09, "RPBE": 1.59}, {"member": "a dangling bond on Si, backed by three Si (a centre of the Pb family), at H106, 0.9 Å into the Si from interface 1, the upper (110) face of Si under SiO₂", "note": "In HSE06 and r²SCAN the H that is given off ends bonded to Si87, and not as a free atom.", "HSE06": 1.81, "HISS": 1.75, "LC-ωPBE": 1.74, "r²SCAN": 1.73, "r²SCAN+rVV10": 1.62, "RPBE": 2.25}, {"member": "a dangling bond on Si, backed by three Si (a centre of the Pb family), at H109, 0.8 Å into the Si from interface 4, the lower (110) face of Si under SiO₂", "note": "In HSE06 and r²SCAN the H that is given off ends bonded to Si8, and not as a free atom.", "HSE06": 0.93, "HISS": 1.09, "LC-ωPBE": 1.26, "r²SCAN": 0.79, "r²SCAN+rVV10": 0.69, "RPBE": 1.01}, {"member": "a dangling bond on Si, backed by three Si (a centre of the Pb family), at H120, 0.6 Å into the Si from interface 4, the lower (110) face of Si under SiO₂", "note": "In HSE06 and r²SCAN the H that is given off ends bonded to Si5, and not as a free atom.", "HSE06": 1.02, "HISS": 1.17, "LC-ωPBE": 1.35, "r²SCAN": 0.9, "r²SCAN+rVV10": 0.81, "RPBE": 1.11}], "agreement": {"margin": 0.05, "all methods": {"on_each_member's_sign": {"agree": 4, "disagree": 0}, "on_each_pair's_order": {"agree": 4, "disagree": 2}}, "HISS against HSE06": {"on_each_member's_sign": {"agree": 4, "disagree": 0}, "on_each_pair's_order": {"agree": 5, "disagree": 0, "too_close_to_tell": 1}, "mean_difference": 0.045, "mean_absolute_difference_as_percent_of_the_mean_size": 8.8, "mean_absolute_difference_in_changes_between_members_as_percent_of_their_mean_size": 31.5}, "LC-ωPBE against HSE06": {"on_each_member's_sign": {"agree": 4, "disagree": 0}, "on_each_pair's_order": {"agree": 4, "disagree": 2}, "mean_difference": 0.125, "mean_absolute_difference_as_percent_of_the_mean_size": 16.4, "mean_absolute_difference_in_changes_between_members_as_percent_of_their_mean_size": 58.0}, "r²SCAN against HSE06": {"on_each_member's_sign": {"agree": 4, "disagree": 0}, "on_each_pair's_order": {"agree": 6, "disagree": 0}, "mean_difference": -0.095, "mean_absolute_difference_as_percent_of_the_mean_size": 7.6, "mean_absolute_difference_in_changes_between_members_as_percent_of_their_mean_size": 11.9}, "r²SCAN+rVV10 against HSE06": {"on_each_member's_sign": {"agree": 4, "disagree": 0}, "on_each_pair's_order": {"agree": 6, "disagree": 0}, "mean_difference": -0.197, "mean_absolute_difference_as_percent_of_the_mean_size": 15.8, "mean_absolute_difference_in_changes_between_members_as_percent_of_their_mean_size": 10.1}, "RPBE against HSE06": {"on_each_member's_sign": {"agree": 4, "disagree": 0}, "on_each_pair's_order": {"agree": 6, "disagree": 0}, "mean_difference": 0.24, "mean_absolute_difference_as_percent_of_the_mean_size": 19.2, "mean_absolute_difference_in_changes_between_members_as_percent_of_their_mean_size": 46.9}}}, {"quantity": "the reaction energy between the separated reactants and products, in eV", "methods_and_checks": ["Plane-wave PAW DFT, with waves that fade out about a cutoff of 510 eV and end at 561, the one k-point (¼, ¼, ¼) and 0.01 eV of Gaussian smearing. A learned potential proposed each route, and r²SCAN and HSE06 each relaxed its ends and its elastic band, unless a member's note says otherwise. The other hybrids are single points on HSE06's path, and the other functionals on r²SCAN's. Each member has its own lowest route, so the partner atoms can differ, as well as what the series changes. A route has a start and an end. Each is this route's own local minimum, with the reactants or the products side by side, and their lowest form can lie well under it. A site alone was relaxed once from the clean stack's structure, with no search for lower forms. Against 10 measured activation energies of H₂'s reaction with dangling bonds and of the H's loss, with zero-point terms, HSE06 was 0.35 eV off on average (16% of their size). That missed our marks, but beat predicting no change between like cases. The others' mean misses were: HISS 0.36 eV (17%), r²SCAN 0.39 eV (18%). At the Si and Ge of a channel, its barriers counted from H₂ in the gas were on average 0.33 eV too low (21%), and its energies to free an H atom 0.48 eV too high (18%). Some of the measured barriers count from H₂ dissolved in the oxide, which could move that first error by 0.1 eV (6%) either way. Those are all in Si, SiGe, SiC or SiO₂, and no other material's, passivant's or step's energy was checked."], "members": [{"member": "a dangling bond on Si, backed by three Si (a centre of the Pb family), at H104, 0.7 Å into the Si from interface 1, the upper (110) face of Si under SiO₂", "note": "In HSE06 the program warned that an end may lie above its minimum, which would make the barrier from it too low. In r²SCAN the end reacted as it relaxed, so it was relaxed again with H291–H292 held apart, at about a learned potential's distance. It is no minimum, and energies that count from it depend on that distance. In r²SCAN the program warned that the band's barrier is doubtful. In r²SCAN no point of the path is higher than its end, which stands for the top.", "HSE06": 1.12, "HISS": 1.05, "LC-ωPBE": 0.98, "r²SCAN": 1.25, "r²SCAN+rVV10": 1.22, "RPBE": 1.35}, {"member": "a dangling bond on Si, backed by three Si (a centre of the Pb family), at H106, 0.9 Å into the Si from interface 1, the upper (110) face of Si under SiO₂", "note": "In HSE06 and r²SCAN the H that is given off ends bonded to Si87, and not as a free atom.", "HSE06": 1.53, "HISS": 1.45, "LC-ωPBE": 1.4, "r²SCAN": 1.66, "r²SCAN+rVV10": 1.63, "RPBE": 1.83}, {"member": "a dangling bond on Si, backed by three Si (a centre of the Pb family), at H109, 0.8 Å into the Si from interface 4, the lower (110) face of Si under SiO₂", "note": "In HSE06 and r²SCAN the H that is given off ends bonded to Si8, and not as a free atom.", "HSE06": 1.17, "HISS": 1.11, "LC-ωPBE": 1.04, "r²SCAN": 1.28, "r²SCAN+rVV10": 1.25, "RPBE": 1.39}, {"member": "a dangling bond on Si, backed by three Si (a centre of the Pb family), at H120, 0.6 Å into the Si from interface 4, the lower (110) face of Si under SiO₂", "note": "In HSE06 and r²SCAN the H that is given off ends bonded to Si5, and not as a free atom.", "HSE06": 1.1, "HISS": 1.04, "LC-ωPBE": 0.97, "r²SCAN": 1.24, "r²SCAN+rVV10": 1.22, "RPBE": 1.28}], "agreement": {"margin": 0.05, "all methods": {"on_each_member's_sign": {"agree": 4, "disagree": 0}, "on_each_pair's_order": {"agree": 3, "disagree": 0, "too_close_to_tell": 3}}, "HISS against HSE06": {"on_each_member's_sign": {"agree": 4, "disagree": 0}, "on_each_pair's_order": {"agree": 4, "disagree": 0, "too_close_to_tell": 2}, "mean_difference": -0.0675, "mean_absolute_difference_as_percent_of_the_mean_size": 5.5, "mean_absolute_difference_in_changes_between_members_as_percent_of_their_mean_size": 5.2}, "LC-ωPBE against HSE06": {"on_each_member's_sign": {"agree": 4, "disagree": 0}, "on_each_pair's_order": {"agree": 4, "disagree": 0, "too_close_to_tell": 2}, "mean_difference": -0.133, "mean_absolute_difference_as_percent_of_the_mean_size": 10.8, "mean_absolute_difference_in_changes_between_members_as_percent_of_their_mean_size": 2.2}, "r²SCAN against HSE06": {"on_each_member's_sign": {"agree": 4, "disagree": 0}, "on_each_pair's_order": {"agree": 3, "disagree": 0, "too_close_to_tell": 3}, "mean_difference": 0.127, "mean_absolute_difference_as_percent_of_the_mean_size": 10.4, "mean_absolute_difference_in_changes_between_members_as_percent_of_their_mean_size": 6.7}, "r²SCAN+rVV10 against HSE06": {"on_each_member's_sign": {"agree": 4, "disagree": 0}, "on_each_pair's_order": {"agree": 3, "disagree": 0, "too_close_to_tell": 3}, "mean_difference": 0.1, "mean_absolute_difference_as_percent_of_the_mean_size": 8.1, "mean_absolute_difference_in_changes_between_members_as_percent_of_their_mean_size": 9.0}, "RPBE against HSE06": {"on_each_member's_sign": {"agree": 4, "disagree": 0}, "on_each_pair's_order": {"agree": 4, "disagree": 0, "too_close_to_tell": 2}, "mean_difference": 0.232, "mean_absolute_difference_as_percent_of_the_mean_size": 18.9, "mean_absolute_difference_in_changes_between_members_as_percent_of_their_mean_size": 27.6}}}]}